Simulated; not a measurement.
{"formula": "MgTeF6", "space_group": "R-3", "property": "orbital make-up of the electronic states", "method": {"name": "r²SCAN, with Löwdin's projections of the states", "program": "our DFT code", "known_error": "In our tests on 61 crystals, our DFT code and VASP agreed within 0.05 eV on a centre and 1 point on a share nine times in ten, but another choice of orbitals often changes a share by 10 to 60% of itself, and typically moves a centre by 0.1 eV, or by 0.3 for an early metal's d and 0.7 for a metal's p."}, "notes": ["Our DFT code projects the states on free atoms' orbitals, made orthogonal by Löwdin's method, and our own script averages over energy, so counts and shares are approximate.", "A shell's centre is the mean energy of the middle 80% of its filled states, over all its element's atoms, and its marks are the means around their 10% and 90% points. Its count includes its share of the bonds, so a formally empty shell has one too.", "What a shell has below the lowest energy that is counted, as in the 2s bands of N, O and F, is left out, so its count can be short.", "Energies are from the valence-band top, and states are counted down to −12 eV, or −17 for Te 5s. A shell may have gaps between its marks, so its centre is a mean and needn't be a level. Weight in a distant band can pull a mark far out, and the centre too.", "The shares of the highest filled and the lowest empty state are means over any states that are degenerate with them. Those within 0.3 eV can differ, since a flatter band nearby can outweigh that state.", "The rest of the states lies in shells that aren't named, such as most elements' outer s, or in no orbital, as between the atoms. Most metals' empty p shells aren't projected on, so their neighbours' counts and shares take in part of that weight.", "These states are calculated without spin–orbit coupling, which would split Te 5p.", "The remaining notes are on the crystal's structure and ground state.", "The gap of a halide in r²SCAN is typically 25 to 35% too narrow, by our tests.", "With spin–orbit coupling a gap in r²SCAN is usually too narrow, so it needn't be nearer the real one than the gap without."], "structure": {"cell": {"a": 5.287, "c": 14.192}, "sites": [["Mg", "3a", 0, 0, 0], ["Te", "3b", 0, 0, 0.5], ["F", "18f", 0.0094, 0.3838, 0.7482]], "relaxed_in": "r²SCAN", "starting_structure": "a calculated one, made by putting other elements into a structure from the Materials Project or the Crystallography Open Database and relaxing it with the learned potential PET-OMat"}, "values": {"filled_shells": {"Te 5s": {"electrons_per_atom": 1.8, "centre_eV": -7.62, "lower_mark_eV": -11.0, "upper_mark_eV": -0.1}, "Te 5p": {"electrons_per_atom": 1.3, "centre_eV": -6.07, "lower_mark_eV": -6.4, "upper_mark_eV": -4.9}, "F 2p": {"electrons_per_atom": 5.7, "centre_eV": -3.64, "lower_mark_eV": -5.9, "upper_mark_eV": -2.5}}, "shares_within_0.3_eV_of_the_valence_band_top_percent": {"F 2p": 67, "Te 5s": 31, "the rest": 3}, "shares_within_0.3_eV_of_the_conduction_band_bottom_percent": {"Te 5p": 65, "F 2p": 20, "the rest": 15}, "shares_of_the_highest_filled_state_percent": {"F 2p": 67, "Te 5s": 31, "the rest": 2}, "shares_of_the_lowest_empty_state_percent": {"Te 5p": 63, "F 2p": 18, "the rest": 19}}, "ground_state": {"method": "r²SCAN", "program": "our DFT code", "energy_above_hull_meV_per_atom": 101, "magnetic_order": "none"}, "run_times": {"this_property": ["Our DFT code, r²SCAN single point with density of states (8 atoms, 6×6×6 k-mesh, 13×13×13 k-mesh for the density of states): 12 s on 16 vCPUs (AMD EPYC)."]}}